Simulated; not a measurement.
{"formula": "Hf6NiAs2", "space_group": "P-62m", "property": "electric field gradients and quadrupole couplings", "method": {"name": "r²SCAN", "program": "our DFT code", "known_error": "In our tests on 74 crystals, 83 quadrupole couplings of various elements lay typically 10% from the measured ones, and within 25% four times in five, though small ones can be far off."}, "notes": ["The gradients are for atoms at rest. Vzz is the tensor's principal value of largest size. A coupling is the size of eQVzz/h, for the isotope's tabulated quadrupole moment Q (Stone, IAEA, INDC(NDS)-0833, 2021). A site's number counts its element's sites in the structure's order.", "Spin–orbit coupling is left out, which can move the gradients at and beside Hf. In our tests it moved some heavy elements' by next to nothing, and Bi's in Bi₂Se₃ by over half.", "The gradient at Ni is less sure than the known error says. In our repeats of gradients over 0.3 × 10²¹ V/m² that passed our other checks, our DFT code's and VASP's sizes differed by over a quarter at 17 of 48 sites of Ni and 12 of 44 of Ir, against 4% of all others."], "caution": "Some of these results are doubtful; see the notes after them.", "structure": {"cell": {"a": 7.406, "c": 3.545}, "sites": [["Hf", "3f", 0.4087, 0, 0], ["Hf", "3g", 0.7526, 0, 0.5], ["Ni", "1a", 0, 0, 0], ["As", "2d", "1/3", "2/3", 0.5]], "relaxed_in": "r²SCAN", "starting_structure": "a calculated one from the Alexandria database"}, "values": {"sites": {"Hf1": {"Vzz_1e21_V_per_m2": -18.0, "asymmetry": 0.71, "isotope": "177Hf", "quadrupole_coupling_size_MHz": 1464, "highest_NQR_line_MHz": 297}, "Hf2": {"Vzz_1e21_V_per_m2": -12.1, "asymmetry": 0.44, "isotope": "177Hf", "quadrupole_coupling_size_MHz": 989, "highest_NQR_line_MHz": 208}, "Ni": {"Vzz_1e21_V_per_m2": 6.54, "asymmetry": 0.0, "isotope": "61Ni", "quadrupole_coupling_size_MHz": 25.6, "highest_NQR_line_MHz": 12.8}, "As": {"Vzz_1e21_V_per_m2": -2.11, "asymmetry": 0.0, "Vzz_axis": "along c", "isotope": "75As", "quadrupole_coupling_size_MHz": 15.9, "highest_NQR_line_MHz": 7.95}}}, "ground_state": {"method": "r²SCAN", "program": "our DFT code", "energy_above_hull_meV_per_atom": 0, "magnetic_order": "none"}, "notes_on_the_results": {"notes": ["By Löwdin's projections, As's p orbital along the axis of Vzz holds 1.27 electrons, and the two across it 1.26 each on average. These counts move charge from anions to cations, so they compare only between sites with like neighbours, and to about 0.03 electron. In our tests an imbalance of under 0.2 electron followed the gradient poorly.", "At Hf1, Hf2 and Ni, a coarser mesh of k-points may change the gradient by up to a quarter, or by 0.04 × 10²¹ V/m² where it is small."]}, "run_times": {"this_property": ["Our DFT code, r²SCAN single point with electric field gradients (9 atoms, 2,783 k-points): 31 s on 16 vCPUs (AMD EPYC).", "Our DFT code, r²SCAN single point with electric field gradients (9 atoms, 1,458 k-points): 79 s on 4 vCPUs (AMD EPYC).", "Our DFT code, r²SCAN single point (9 atoms, 686 k-points): 53 s on 4 vCPUs (AMD EPYC).", "Together these used 17 vCPU-minutes."]}}